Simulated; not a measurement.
{"formula": "ZnMnF5", "space_group": "C2/c", "property": "magnetic ground state among collinear orders", "method": {"name": "r²SCAN+U (U = 1.7 eV on Mn)", "program": "dft", "known_error": "On oxides and halides with a U in our tests, it told rightly whether a magnet has a net moment or is an antiferromagnet in 158 of 184, missed measured ordered moments by 0.3 μB on average, and gave an order to 10 of 11 that really have none. Its competing phases and elements may have used any of our builds. Put on one zero, their energies agreed within 0.13 meV per atom in nine of ten, but about one magnetic run in fifty ended in another state."}, "notes": ["The moments are spins alone, and a site's is that within a sphere whose radius is about 0.4 of its atom's shortest bond.", "In our tests on five chlorides and bromides, the gap in r²SCAN with a U was up to 1.5 eV too narrow. We have tested no fluoride, whose gap may be several eV too narrow."], "caution": "Some of these results are doubtful; see the notes after them.", "values": {"magnetic_order": "antiferromagnetic", "kind_of_order_is_decided_in_this_method": true, "net_moment_μB_per_formula_unit": 0.0, "site_moments_μB": {"Mn": [3.28, -3.28]}, "list_of_orders": [{"order": "the ground state's order (spins opposed in all of the Mn–Mn pairs at 3.92 Å, none at 5.15 Å and all at 5.25 Å)", "energy_meV_per_magnetic_atom": -12.5}, {"order": "spins opposed in all of the Mn–Mn pairs at 3.92 Å, half at 5.15 Å and half at 5.25 Å", "energy_meV_per_magnetic_atom": -11.7}, {"order": "spins opposed in all of the Mn–Mn pairs at 3.92 Å, all at 5.15 Å and none at 5.25 Å", "energy_meV_per_magnetic_atom": -11.4}, {"order": "spins opposed in half of the Mn–Mn pairs at 3.92 Å, half at 5.15 Å and none at 5.25 Å", "energy_meV_per_magnetic_atom": -5.7}, {"order": "parallel spins", "energy_meV_per_magnetic_atom": 0}]}, "structure": {"cell": {"a": 8.632, "b": 5.965, "c": 7.848, "beta": 118.87}, "sites": [["Zn", "4e", 0, 0.4747, 0.25], ["Mn", "4a", 0, 0, 0], ["F", "4e", 0, 0.1435, 0.25], ["F", "8f", 0.0309, 0.2984, 0.9492], ["F", "8f", 0.2409, 0.0387, 0.642]], "relaxed_in": "r²SCAN+U (U = 1.7 eV on Mn)", "starting_structure": "a calculated one from the Materials Project"}, "ground_state": {"method": "r²SCAN+U", "program": "dft", "energy_above_hull_meV_per_atom": 34}, "notes_on_the_results": {"notes": ["By their coarse meshes of k-points, the list's energies can be several meV off.", "In a separate calculation of its elastic constants at 0 K, a strain lowered the structure's energy, so it came out mechanically unstable. These values are for it undistorted.", "Spins are opposed in all of the Mn–Mn pairs at 3.92 Å and in none at 5.15 Å. The spins form alternating (1 0 −1) layers, 3.5 Å apart.", "This is the lowest state found from nine collinear starts. The list's distances and energies, per Mn, are from rougher runs with fewer k-points, on the structure relaxed from parallel spins. With the full k-points, and relaxed only where that promised a gain, this state lies 12.5 meV per Mn below parallel spins. Relaxing this order promised next to no gain, so its structure is the one to which the parallel start relaxed. The list leaves out further states, from −5.3 up.", "The electrons with a U may settle in several states, and this is the lowest that a search found in this cell."]}}